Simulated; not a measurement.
{"formula": "Zr6FeAg2", "space_group": "P-62m", "property": "relaxed structure and formation energy", "method": {"name": "r²SCAN", "program": "dft", "known_error": "On magnetic metals in our tests, it missed measured formation enthalpies by 0.08 eV per atom and volumes by 2% on average. Its competing phases and elements may have used any of our builds. Put on one zero, their energies agreed within 0.13 meV per atom in nine of ten, but about one magnetic run in fifty ended in another state."}, "notes": ["A learned potential took the relaxation's first steps, and DFT finished it. No distortion of lower symmetry was looked for, except any that an order of spins or orbitals brings, so the crystal may be unstable against one.", "The hull is built from a list of measured and predicted phases of these elements, in the same method. Most of those were relaxed by a learned potential and then loosely by DFT, which in a few left the potential's cell as it was.", "In our tests the cohesive energies of 22 transition metals missed by 0.4 eV per atom on average, and a compound carries its elements' errors in proportion.", "The states at the Fermi level are averaged over about 0.1 eV.", "A label such as Zr1 counts that element's sites, in the structure's order.", "The formation energy is relative to ω-Zr (lower in r²SCAN than its usual form), ferromagnetic bcc Fe and fcc Ag.", "Our list of phases has no other structure of this formula, so none was compared.", "r²SCAN puts the magnetic metals Cr, Fe and Co too low in energy beside many of their compounds, so one that has been made can seem unstable, most of all where that element is among its competing phases. In our tests, the formation energies of CoSb, Co₂P, Zr₂Co, HfCo₂, FeGe, FeSi and Cr₃Si lay about 0.1 to 0.2 eV per atom above measured ones, but those of Pt's alloys with Cr or Fe (CrPt₃, FePt, FePt₃ and Fe₃Pt) lay about as far below.", "r²SCAN can give a metal moments that are too large, or that the real one lacks, and can choose the wrong order."], "caution": "Some of these results are doubtful; see the notes after them.", "values": {"formation_energy_eV_per_atom": 0.003, "energy_above_hull_meV_per_atom": 101, "cohesive_energy_eV_per_atom": 4.95, "band_gap_eV": 0.0, "states_at_fermi_level_per_eV_per_atom": 0.96, "unenhanced_sommerfeld_coefficient_mJ_per_K2_per_mol_of_atoms": 2.26, "density_g_per_cm3": 7.41, "volume_Å3_per_atom": 20.4, "magnetic_order": "antiferromagnetic", "kind_of_order_is_decided_in_this_method": false, "net_moment_μB_per_formula_unit": 0.0, "dimensions_of_bonding": 3, "is_polar": false, "nearest_neighbours_Å": {"Zr–Fe": 2.54, "Zr–Ag": 2.98}, "neighbours": {"Zr1": "4 Ag at 2.98 Å, 1 Fe at 3.15 Å and 8 Zr (4 at 3.20, 2 at 3.24 and 2 at 3.39 Å)", "Zr2": "2 Fe at 2.54 Å (79° apart), 2 Ag at 3.13 Å and 10 Zr (4 at 3.20, 2 at 3.24 and 4 at 3.39 Å)", "Fe": "9 Zr (6 at 2.54 and 3 at 3.15 Å)", "Ag": "9 Zr (6 at 2.98 and 3 at 3.13 Å) and 2 Ag at 3.24 Å"}, "shortest_distances_of_other_pairs_Å": {"Fe–Fe": 3.24}, "lowest_mixture_of_other_formulas": [{"formula": "Zr2Ag", "space_group": "I4/mmm", "share_of_atoms": 0.667, "formation_energy_eV_per_atom": -0.097, "structure_is_from": "the Materials Project"}, {"formula": "ZrFe2", "space_group": "Fd-3m", "share_of_atoms": 0.167, "formation_energy_eV_per_atom": -0.199, "structure_is_from": "the Materials Project"}, {"formula": "Zr", "share_of_atoms": 0.167}], "energy_above_that_mixture_meV_per_atom": 101}, "structure": {"cell": {"a": 8.084, "c": 3.244}, "sites": [["Zr", "3f", 0.39, 0, 0], ["Zr", "3g", 0.7579, 0, 0.5], ["Fe", "1a", 0, 0, 0], ["Ag", "2d", "1/3", "2/3", 0.5]], "relaxed_in": "r²SCAN", "before_relaxation": {"source": "a calculated one from the Alexandria database", "space_group": "P-62m", "cell": {"a": 8.077, "c": 3.281}, "sites": [["Zr", "3f", 0.3889, 0, 0], ["Zr", "3g", 0.7582, 0, 0.5], ["Fe", "1a", 0, 0, 0], ["Ag", "2d", "1/3", "2/3", 0.5]]}}, "notes_on_the_results": {"notes": ["The magnetic order is undecided, since the lowest states are too close to rank with confidence.", "In its magnetic order, a distortion shifts atoms by up to 0.01 Å, which is averaged out in the structure that is given."]}, "run_times": {"relaxation_and_ground_state": ["The learned potential PET-OMat, first guess at the structure, which DFT may not use (9 atoms): 11 s on 4 vCPUs (AMD EPYC).", "r²SCAN single point, 15 runs (9 atoms): from 10 s (275 k-points, light settings) to 71 s (540 k-points, spin-polarised) on 4 vCPUs (AMD EPYC), summing to 9.7 min.", "r²SCAN single point, 8 runs (spin-polarised): from 27 s (18 atoms, 150 k-points, light settings) to 1.9 min (36 atoms, 132 k-points, light settings) on 16 vCPUs (AMD EPYC), summing to 7.2 min.", "r²SCAN relaxation, 4 runs (spin-polarised): from 30 s (9 atoms, 300 k-points, 5 steps) to 3.8 min (36 atoms, 75 k-points, 6 steps) on 16 vCPUs (AMD EPYC), summing to 6.3 min.", "r²SCAN relaxation (9 atoms, 300 k-points, 5 steps): 33 s on 4 vCPUs (AMD EPYC).", "r²SCAN single point, 5 runs (spin-polarised, light settings): from 1.9 min (36 atoms, 75 k-points) to 21 min (36 atoms, 144 k-points) on 16 vCPUs (AMD EPYC), summing to 43 min.", "r²SCAN relaxation (36 atoms, 75 k-points, spin-polarised, 6 steps): 7.2 min on 16 vCPUs (AMD EPYC).", "r²SCAN single point with band energies (18 atoms, 234 k-points, bands at 142 k-points, spin-polarised): 2.4 min on 16 vCPUs (AMD EPYC).", "Together these used 18 vCPU-hours."]}}